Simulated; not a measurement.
{"formula": "CdPtF6", "space_group": "R-3", "property": "Seebeck coefficient against doping and temperature", "of": {"carriers": "holes"}, "method": {"name": "Boltzmann equation at a constant relaxation time, on r²SCAN's bands with spin–orbit coupling", "program": "The DFT code and BoltzTraP2 26.3.1", "known_error": "In our only tests with gaps over 1 eV in r²SCAN, on three oxides and TiCoSb, whose gaps reach 2.2 eV, it fell short of all 14 measured coefficients, typically by a third."}, "notes": ["BoltzTraP2 interpolated the bands from 157 k-points that symmetry leaves distinct, and misses further points near the edges by about 1 meV.", "Each mass is that of one parabolic band with as many holes and the same conductivity or Seebeck coefficient.", "The values without an axis are for grains of all orientations side by side.", "While one sign of carrier conducts, the coefficient depends on how the relaxation time changes with energy, and not on its length. The second set of values has scattering in proportion to the density of states, which in doped crystals missed measurements by more, nearly always falling short, and sometimes had the wrong sign.", "Doping only moves the Fermi level in the static crystal's bands, which is crude at 10²¹ per cm³. Phonon drag and polarons are left out, and whether the crystal can be so doped or so heated isn't calculated.", "The remaining notes are on the crystal's structure and ground state.", "In our tests on compounds of Rh, Ir, Pd, Pt or Au with oxygen or a halogen, the gap in r²SCAN was typically 30 to 50% narrower than HSE06's, which may itself be too wide.", "With spin–orbit coupling a gap in r²SCAN is usually too narrow, so it needn't be nearer the real one than the gap without."], "caution": "Some of these results are doubtful; see the notes after them.", "values": {"net_doping_per_cm3": [1e+18, 1e+19, 1e+20, 1e+21], "seebeck_coefficient_microvolt_per_K": {"300 K": [827, 628, 430, 232], "600 K": [843, 644, 446, 244], "900 K": [846, 648, 449, 246]}, "seebeck_coefficient_with_scattering_by_density_of_states_microvolt_per_K": {"300 K": [754, 556, 359, 169], "600 K": [817, 618, 420, 220], "900 K": [833, 635, 436, 235]}, "seebeck_coefficient_by_axis_microvolt_per_K": {"a": {"300 K": [824, 625, 427, 229], "600 K": [841, 643, 444, 242], "900 K": [845, 647, 448, 246]}, "c": {"300 K": [835, 637, 438, 239], "600 K": [846, 648, 449, 246], "900 K": [848, 650, 451, 248]}}, "conductivity_over_relaxation_time_1e18_per_ohm_m_s": {"300 K": [0.0011, 0.011, 0.11, 1.0], "600 K": [0.00061, 0.0061, 0.06, 0.57], "900 K": [0.00042, 0.0042, 0.041, 0.39]}, "conductivity_over_relaxation_time_by_axis_1e18_per_ohm_m_s": {"a": {"300 K": [0.0012, 0.012, 0.12, 1.1], "600 K": [0.00064, 0.0064, 0.063, 0.6], "900 K": [0.00043, 0.0043, 0.043, 0.41]}, "c": {"300 K": [0.00097, 0.0097, 0.097, 0.91], "600 K": [0.00055, 0.0055, 0.055, 0.52], "900 K": [0.00038, 0.0038, 0.038, 0.36]}}, "fermi_level_below_the_valence_band_top_eV": {"300 K": [-0.2, -0.14, -0.08, -0.01], "600 K": [-0.44, -0.33, -0.21, -0.08], "900 K": [-0.7, -0.52, -0.34, -0.16]}, "conductivity_mass_in_electron_masses": {"300 K": [25, 25, 25, 27], "600 K": [46, 46, 47, 49], "900 K": [68, 68, 68, 72]}, "seebeck_mass_in_electron_masses": {"300 K": [13, 13, 13, 13], "600 K": [7.5, 7.5, 7.4, 6.9], "900 K": [5.1, 5.1, 5.1, 4.7]}, "highest_power_factor_over_relaxation_time_1e10_W_per_m_K2_s": {"300 K": 5.6, "600 K": 3.4, "900 K": 2.4}, "doping_at_that_power_factor_per_cm3": {"300 K": 1e+21, "600 K": 1e+21, "900 K": 1e+21}, "seebeck_coefficient_at_that_power_factor_microvolt_per_K": {"300 K": 232, "600 K": 244, "900 K": 246}, "gap_of_these_bands_eV": 2.65}, "structure": {"cell": {"a": 5.105, "c": 14.668}, "sites": [["Cd", "3a", 0, 0, 0], ["Pt", "3b", 0, 0, 0.5], ["F", "18f", -0.0114, 0.3019, 0.578]], "relaxed_in": "r²SCAN", "starting_structure": "a measured one from the Crystallography Open Database"}, "ground_state": {"method": "r²SCAN", "program": "dft", "energy_above_hull_meV_per_atom": 0, "magnetic_order": "none"}, "notes_on_the_results": {"notes": ["The holes are so heavy that they may hop rather than move in bands, which the calculation assumes.", "The bands have a gap of 2.65 eV, against a gap of 2.83 eV without spin–orbit coupling.", "Within 0.3 eV of their top, the valence bands have maxima at Γ (one valley).", "The highest power factor is sought among the dopings of 10¹⁷ to 10²¹ per cm³ that give the coefficient the carriers' own sign, and leave the Fermi level within 0.5 eV of the gap. At 300, 600 and 900 K it is still rising at one of those limits."]}, "run_times": {"this_property": ["r²SCAN+SOC single point with band energies, 2 runs (8 atoms, 98 k-points): 9 s (bands at 74 k-points) and 11 s (bands at 123 k-points) on 16 vCPUs (AMD EPYC).", "BoltzTraP2, band interpolation and Boltzmann transport (8 atoms, 5 bands, 157 irreducible k-points): 5 s on 4 vCPUs (Intel Xeon).", "BoltzTraP2, band interpolation and search for valleys (8 atoms, 5 bands, 157 irreducible k-points): 2 s on 4 vCPUs (Intel Xeon).", "Together these used 5.8 vCPU-minutes."]}}